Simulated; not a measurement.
{"formula": "HfAu2Zn", "space_group": "P6_3/mmc", "property": "plasma frequency and Fermi velocity", "method": {"name": "r²SCAN", "program": "The DFT code and BoltzTraP2 26.3.1", "known_error": "In our tests on 28 metals, its plasma frequencies missed the measured ones by 13% in the median and were mostly too high, most of all in the magnets Fe and FeSn, at 1.7 and 2.6 times the measured."}, "notes": ["BoltzTraP2 interpolated the bands from 135 irreducible k-points. The sums over the Fermi surface are at 300 K, without spin–orbit coupling. The plasma frequency is Drude's, unscreened. All electrons are taken to have one mean free path λ, which isn't calculated. Correlations that make electrons heavier are left out."], "caution": "The crystal's structure or ground state is in some doubt; see the notes after the results.", "values": {"plasma_frequency_eV": 3.78, "rms_fermi_velocity_1e5_m_per_s": 4.03, "resistivity_times_mean_free_path_1e-16_ohm_m2": 16.4, "lowest_plasma_frequency_eV": 2.98, "highest_plasma_frequency_eV": 4.12, "resistivity_times_mean_free_path_along_best_axis_1e-16_ohm_m2": 14.9, "resistivity_times_mean_free_path_along_worst_axis_1e-16_ohm_m2": 20.5}, "structure": {"cell": {"a": 4.426, "c": 8.506}, "sites": [["Hf", "2c", "1/3", "2/3", 0.25], ["Au", "4f", "1/3", "2/3", 0.5877], ["Zn", "2a", 0, 0, 0]], "relaxed_in": "r²SCAN", "starting_structure": "a calculated one from the Open Quantum Materials Database"}, "ground_state": {"method": "r²SCAN", "program": "dft", "energy_above_hull_meV_per_atom": 30, "magnetic_order": "none"}, "notes_on_the_results": {"notes": ["The plasma frequency is 4.12 eV in the ab plane and 2.98 along c, with a root mean square of 3.78. On their own k-mesh, these sums have 0.61 states per eV and atom at the Fermi level.", "The resistivity times λ is 14.9 × 10⁻¹⁶ Ω m² in the ab plane and 20.5 along c, with a harmonic mean of 16.4.", "The remaining notes are on the crystal's structure and ground state.", "Another structure of this formula, one from the Materials Project in space group Fm-3m, lies 20 meV per atom below the crystal."]}, "run_times": {"this_property": ["r²SCAN single point with band energies, 2 runs (8 atoms, 405 k-points): 23 s (bands at 64 k-points) and 37 s (bands at 135 k-points) on 4 vCPUs (Intel Xeon).", "r²SCAN single point with band energies (8 atoms, 405 k-points, bands at 320 k-points): 10 s on 16 vCPUs (AMD EPYC).", "BoltzTraP2, band interpolation and Boltzmann transport, 2 runs (8 atoms, 6 bands): 6 s (64 irreducible k-points) and 6 s (135 irreducible k-points) on 4 vCPUs (AMD EPYC).", "Together these used 7.5 vCPU-minutes."]}}